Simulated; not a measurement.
{"formula": "BiSbOS2", "space_group": "P4/nmm", "property": "lattice thermal conductivity", "of": {"temperature_K": 300}, "method": {"name": "harmonic phonons by finite displacements in r²SCAN+rVV10", "program": "Our DFT code for the forces and phonopy 4.13 for the interpolation, with our own scripts for the force constants and sums", "known_error": "In our tests of r²SCAN, 11 of 136 crystals with a measured structure had an imaginary mode, and in 7 crystals whose lowest mode was at 20i to 73i cm⁻¹, VASP's lay within 9 cm⁻¹ of it."}, "notes": ["The vibrations are calculated without spin–orbit coupling, which can shift them with such heavy atoms.", "The remaining notes are on the crystal's structure and ground state.", "The ground state's two gaps alone don't show whether spin–orbit coupling has inverted the bands.", "Without spin–orbit coupling, the gap in r²SCAN+rVV10 of a compound of Pb, Bi or Po can be far wider than the real one, as it is in PbTe and Bi₂Te₃.", "With spin–orbit coupling a gap in r²SCAN+rVV10 is usually too narrow, unless the bands are inverted, so it needn't be nearer the real one than the gap without."], "caution": "Some of these results are doubtful; see the notes after them.", "structure": {"origin_choice": 2, "cell": {"a": 3.894, "c": 13.697}, "sites": [["Bi", "2c", 0.25, 0.25, 0.0927], ["Sb", "2c", 0.25, 0.25, 0.6332], ["O", "2a", 0.75, 0.25, 0], ["S", "2c", 0.25, 0.25, 0.3842], ["S", "2c", 0.25, 0.25, 0.8083]], "relaxed_in": "r²SCAN+rVV10", "starting_structure": "a calculated one from the Alexandria database"}, "values": {"conductivity_W_per_m_K": null}, "ground_state": {"method": "r²SCAN+rVV10", "program": "our DFT code", "energy_above_hull_meV_per_atom": 29, "magnetic_order": "none"}, "notes_on_the_results": {"notes": ["No conductivity was calculated, since the Boltzmann equation needs every phonon to be real.", "There are imaginary modes at 4 of the 6 wavevectors that were calculated. The lowest calculated mode is 156i cm⁻¹ at Z. It has 77% of its kinetic energy on S and 23% on Sb, and moves the atoms mostly perpendicular to c. S moves furthest. So the crystal would distort at 0 K, unless zero-point motion prevents it. Heat can make such a structure stable, which harmonic phonons can't show."]}, "run_times": {"this_property": ["Our DFT code, r²SCAN+rVV10 single point (10 atoms, 256 k-points): 16 s on 4 vCPUs (AMD EPYC).", "Our DFT code, r²SCAN+rVV10 single point, 33 runs: from 11 s (10 atoms, 256 k-points) to 39 s (20 atoms, 128 k-points) on 16 vCPUs, summing to 11 min.", "Our DFT code, r²SCAN DFPT permittivity and Born charges with their ground state (10 atoms, 196 k-points, 2,883-point k-mesh for the density and further k-points of its own for the field's response): 55 s on 16 vCPUs (AMD EPYC).", "phonopy, phonon spectrum and thermal properties from given force constants (10 atoms): 2 s on 4 vCPUs (AMD EPYC).", "phonopy, phonon density of states from given force constants (10 atoms): 2 s on 4 vCPUs (AMD EPYC).", "Together these used 3.3 vCPU-hours."]}}